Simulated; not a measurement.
{"formula": "Cu3CdTi4O12", "space_group": "Im-3", "property": "relaxed structure and ground state", "method": {"name": "PBE0", "program": "dft", "in_general": "The crystal is relaxed with density functional theory in a plane-wave PAW code, using PBE0, a hybrid functional with a quarter of exact exchange, with spin. DFT starts from a learned potential's guess (PET-MAD or PET-OMat) where that lies near the starting structure, and from the starting structure too where the guess goes far. A few collinear magnetic orders are tried wherever a moment survives, and the relaxation keeps the starting symmetry unless such an order lowers it. All this is at 0 K, for perfectly ordered crystals, without zero-point energy, spin–orbit coupling, a Hubbard U or long-range dispersion forces. Here r²SCAN relaxes each crystal first and searches its magnetic orders. PBE0 then relaxes it again on a coarser k-mesh, and its energy is corrected to the usual mesh by the change that r²SCAN shows between the two. In HSE06, where we tested it, that leaves an error of about 2 meV per atom in an insulator, and up to 20 in a metal. Where both functionals give a crystal no moments and a gap of over 0.15 eV, and r²SCAN shows that the coarser mesh displaces its structure, that is corrected in the same way."}, "values": {"volume_Å3_per_atom": 10.01, "density_g_per_cm3": 5.69, "band_gap_eV": 4.02, "least_direct_gap_eV": 4.15, "magnetic_order": "antiferromagnetic", "net_spin_moment_μB_per_formula_unit": 0.0, "largest_atomic_spin_moment_μB": 0.74}, "structure": {"cell": {"a": 7.37}, "sites": [["Cu", "6b", 0, 0.5, 0.5], ["Cd", "2a", 0, 0, 0], ["Ti", "8c", 0.25, 0.25, 0.25], ["O", "24g", 0, 0.18, 0.3037]], "relaxed_in": "PBE0", "starting_structure": "a measured one from the Crystallography Open Database", "before_relaxation": {"space_group": "Im-3", "cell": {"a": 7.39}, "sites": [["Cu", "6b", 0, 0.5, 0.5], ["Cd", "2a", 0, 0, 0], ["Ti", "8c", 0.25, 0.25, 0.25], ["O", "24g", 0, 0.173, 0.306]]}}, "measured": ["Measured at an unlisted temperature: a = 7.390 Å (Izvestiya Akademii Nauk SSSR, Neorganicheskie Materialy 27, 1991, 1991; COD 1536897). The relaxed volume is 0.8% smaller. In the measured cell, the relaxed fractional coordinates put every atom within 0.06 Å of its measured place."], "notes_on_the_results": {"notes": ["Relaxed Cu₃CdTi₄O₁₂: space group Im-3, 20 atoms in the primitive cell, 10.01 Å³ per atom, 5.69 g/cm³", "Neighbours: Cu has 8 O (4 at 1.96 and 4 at 2.77 Å) [CuO₄ square, angles 85 to 95°; 4 more O at 3.25 Å]. Cd has 12 O at 2.60 Å [CdO₁₂ icosahedron]. Ti has 6 O at 1.95 Å [TiO₆ octahedron]. O has 2 Ti at 1.95 Å, 2 Cu at 1.96 and 2.77 Å and 1 Cd at 2.60 Å. The shortest Cu–Ti distance is 3.19 Å, Cd–Ti 3.19 Å, Cu–Cu 3.69 Å, Cu–Cd 3.69 Å and Ti–Ti 3.69 Å.", "Formation energy: −2.238 eV per atom, from fcc Cu (space group Fm-3m), hcp Cd (space group P6_3/mmc), ω-Ti (space group P6/mmm; PBE0 puts this form 12 meV per atom lower than hcp Ti) and O₂ molecules.", "Magnetism: antiferromagnetic, with no net moment. Spins are opposed in all of the Cu–Cu pairs at 3.69 Å and in none at 5.21 Å. The spins form alternating (111) layers, 2.1 Å apart. The moments within atomic spheres, whose radii are about 0.4 of each atom's shortest bond and so grow with it, are Cu ±0.74, O ±0.06 μB. r²SCAN searched the magnetic orders from five collinear starts, and its best with opposed spins was then relaxed in PBE0, as were parallel spins. In PBE0 it lies 2.1 meV per Cu below them. In r²SCAN itself, the best order with opposed spins lies 6.8 meV per Cu below parallel spins.", "r²SCAN had relaxed the crystal to 10.07 Å³ per atom.", "Band gap (PBE0): 4.02 eV, indirect. The least direct gap is 4.15 eV. That is in the zone of the magnetic cell, which is twice as large as the crystal's primitive cell and folds its bands. On this structure r²SCAN's gap is 1.24 eV, and its least direct gap is 1.34 eV."]}, "run_times": {"this_calculation": ["r²SCAN single point, 9 runs: from 11 s (20 atoms, 4×4×4 k-mesh, light settings) to 40 s (40 atoms, 32 k-points, spin-polarised, light settings) on 4 vCPUs (Intel Xeon), summing to 3.5 min.", "r²SCAN single point, 3 runs (40 atoms, spin-polarised): from 10 s (5×5×5 k-mesh) to 19 s (108 k-points) on 16 vCPUs, summing to 41 s.", "r²SCAN relaxation (20 atoms, 5×5×5 k-mesh, spin-polarised, 5 steps): 13 s on 16 vCPUs (AMD EPYC).", "PBE0 single point (40 atoms, 16 k-points, spin-polarised): 48 s on 32 vCPUs (AMD EPYC).", "PBE0 single point (20 atoms, 32 k-points, spin-polarised): 57 s on 16 vCPUs (Intel Xeon).", "PBEsol+U single point, 4 runs (spin-polarised): from 9 s (20 atoms, 3×3×3 k-mesh) to 20 s (40 atoms, 2×2×2 k-mesh) on 4 vCPUs, summing to 51 s.", "PBEsol+U search for the lowest filling of the orbitals, 2 runs (spin-polarised, light settings): 9 s (40 atoms, 2×2×2 k-mesh) and 10 s (20 atoms, 3×3×3 k-mesh) on 4 vCPUs.", "PBE0 single point (40 atoms, 16 k-points, spin-polarised): 1.7 min on 32 vCPUs (AMD EPYC).", "PBE0 single point (20 atoms, 32 k-points, spin-polarised): 2.8 min on 16 vCPUs (Intel Xeon).", "PBE0 relaxation (40 atoms, 16 k-points, spin-polarised, 5 steps): 4.8 min on 32 vCPUs (Intel Xeon).", "PBE0 relaxation (20 atoms, 32 k-points, spin-polarised, 5 steps): 65 s on 16 vCPUs (AMD EPYC).", "r²SCAN single point with band energies, 2 runs (40 atoms, 5×5×5 k-mesh, spin-polarised): 13 s (bands at 10 k-points) and 22 s (bands at 17 k-points) on 16 vCPUs (AMD EPYC).", "PBE0 single point with band energies (40 atoms, 3×3×3 k-mesh, bands at 3 k-points, spin-polarised): 90 s on 32 vCPUs (AMD EPYC).", "Together these used 6.7 vCPU-hours."]}}